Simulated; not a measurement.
{"formula": "GdCrOS2", "space_group": "C2/m", "property": "magnetic ground state among collinear orders", "method": {"name": "r²SCAN", "program": "dft", "known_error": "On insulators without a U in our tests, it told rightly whether a magnet has a net moment or is an antiferromagnet in 124 of 135, missed measured ordered moments by 0.4 μB on average, and gave an order to 9 of 22 that really have none. Its competing phases and elements may have used any of our builds. Put on one zero, their energies agreed within 0.13 meV per atom in nine of ten, but about one magnetic run in fifty ended in another state."}, "notes": ["The moments are spins alone, and a site's is that within a sphere whose radius is about 0.4 of its atom's shortest bond.", "A label such as Cr1 counts that element's sites, in the structure's order."], "caution": "Some of these results are doubtful; see the notes after them.", "values": {"magnetic_order": "antiferromagnetic", "kind_of_order_is_decided_in_this_method": true, "net_moment_μB_per_formula_unit": 0.0, "site_moments_μB": {"Gd": [6.85, -6.85], "Cr1": [2.75, -2.75], "Cr2": [2.42, -2.42], "O": [0.03, -0.03], "S1": [0.06, -0.06]}, "list_of_orders": [{"order": "the ground state's order (spins opposed in none of the Cr1–Cr1 pairs at 3.63 Å, none of the Cr1–Cr2 pairs at 4.31 Å, all of the Cr1–Cr1 pairs at 5.98 Å, all of the Gd–Gd pairs at 3.69 Å and none of the Cr2–Gd pairs at 3.40 Å)", "energy_meV_per_magnetic_atom": -5.0}, {"order": "Cr opposed to Gd (spins opposed in none of the Cr1–Cr1 pairs at 3.63 Å, none of the Cr1–Cr2 pairs at 4.31 Å, none of the Cr1–Cr1 pairs at 5.98 Å, none of the Gd–Gd pairs at 3.69 Å and all of the Cr2–Gd pairs at 3.40 Å)", "energy_meV_per_magnetic_atom": -1.5}, {"order": "spins opposed in none of the Cr1–Cr1 pairs at 3.63 Å, none of the Cr1–Cr2 pairs at 4.31 Å, none of the Cr1–Cr1 pairs at 5.98 Å, all of the Gd–Gd pairs at 3.69 Å and half of the Cr2–Gd pairs at 3.40 Å", "energy_meV_per_magnetic_atom": -1.1}, {"order": "parallel spins", "energy_meV_per_magnetic_atom": 0}, {"order": "spins opposed in all of the Cr1–Cr1 pairs at 3.63 Å, half of the Cr1–Cr2 pairs at 4.31 Å, half of the Cr1–Cr1 pairs at 5.98 Å, half of the Gd–Gd pairs at 3.69 Å and all of the Cr2–Gd pairs at 3.40 Å", "energy_meV_per_magnetic_atom": 11.1}]}, "structure": {"cell": {"a": 11.404, "b": 3.627, "c": 7.818, "beta": 90.58}, "sites": [["Gd", "4i", 0.2353, 0, 0.2955], ["Cr", "2a", 0, 0, 0], ["Cr", "2d", 0, 0.5, 0.5], ["O", "4i", 0.333, 0, 0.5619], ["S", "4i", 0.0473, 0, 0.6993], ["S", "4i", 0.3616, 0, 0.9687]], "relaxed_in": "r²SCAN", "starting_structure": "a calculated one, made by putting other elements into a structure from the Materials Project or the Crystallography Open Database and relaxing it with the learned potential PET-OMat"}, "ground_state": {"method": "r²SCAN", "program": "dft", "energy_above_hull_meV_per_atom": 1}, "notes_on_the_results": {"notes": ["By their coarse meshes of k-points, the list's energies can be several meV off.", "Cr spins are parallel out to 4.31 Å, and opposed in all of the Cr1–Cr1 pairs at 5.98 Å and in all of the Cr2–Cr2 pairs at 5.98 Å. Gd spins are parallel out to 3.63 Å, and opposed in all of the Gd–Gd pairs at 3.69 Å and in all at 4.98 Å.", "This is the lowest state found from 14 collinear starts. The list's distances and energies, per Gd or Cr atom, are from rougher runs with fewer k-points, on the structure relaxed from parallel spins. With the full k-points, and relaxed only where that promised a gain, this state lies 5.0 meV per Gd or Cr atom below parallel spins. Relaxing this order promised next to no gain, so its structure is the one to which the parallel start relaxed. The list leaves out further states, from +3.3 up.", "Without a U, the gap in r²SCAN of a compound with moments on an open d shell can be several times too narrow."]}}